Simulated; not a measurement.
{"formula": "C13H9ClCu2N4", "space_group": "P-1", "property": "band gap", "method": {"name": "HSE06, without phonons or spin–orbit coupling, but for the values that name the coupling", "program": "dft", "known_error": "In our tests on 80 compounds of Cu or Ag, HSE06 missed the measured gap by 0.35 eV on average, and was usually too narrow."}, "notes": ["Coordinates of k are in the reciprocal axes of the conventional cell.", "The remaining notes are on the crystal's structure and ground state.", "r²SCAN binds monovalent Cu in halides too weakly against divalent Cu and the metal, by 0.3 to 0.5 eV for each Cu atom in our tests against measurement. So it makes the real CuCl, CuBr and CuI unstable, and halides with less Cu too stable."], "values": {"band_gap_eV": 2.76, "gap_type": "indirect, but nearly direct", "valence_top_at": "zone-boundary point k = (0.5, 0, 0)", "conduction_bottom_at": "Γ", "least_direct_gap_eV": 2.79, "least_direct_gap_at": "Γ", "band_gap_with_spin_orbit_eV": 2.74}, "structure": {"cell": {"a": 8.542, "b": 9.174, "c": 9.701, "alpha": 62.84, "beta": 73.49, "gamma": 65.86}, "sites": [["Cu", "2i", 0.2274, 0.1952, 0.0833], ["Cu", "2i", 0.2369, 0.0205, 0.4602], ["C", "2i", 0.1275, 0.2479, 0.6659], ["C", "2i", 0.131, 0.201, 0.8222], ["C", "2i", 0.1785, 0.6027, 0.8651], ["C", "2i", 0.1868, 0.7191, 0.7119], ["C", "2i", 0.2552, 0.483, 0.1352], ["C", "2i", 0.2563, 0.3569, 0.3904], ["C", "2i", 0.2562, 0.3088, 0.5556], ["C", "2i", 0.258, 0.6024, 0.9731], ["C", "2i", 0.2785, 0.5026, 0.262], ["C", "2i", 0.341, 0.7261, 0.9173], ["C", "2i", 0.3445, 0.8374, 0.7626], ["C", "2i", 0.3796, 0.2679, 0.769], ["C", "2i", 0.3854, 0.3171, 0.6107], ["N", "2i", 0.2259, 0.3306, 0.186], ["N", "2i", 0.2259, 0.254, 0.3428], ["N", "2i", 0.2539, 0.212, 0.8752], ["N", "2i", 0.2681, 0.8364, 0.6591], ["H", "2i", 0.0248, 0.2365, 0.631], ["H", "2i", 0.0325, 0.1533, 0.9097], ["H", "2i", 0.1101, 0.5124, 0.8998], ["H", "2i", 0.1241, 0.7224, 0.6271], ["H", "2i", 0.2935, 0.6135, 0.2628], ["H", "2i", 0.4063, 0.7338, 0.9934], ["H", "2i", 0.4115, 0.9312, 0.7174], ["H", "2i", 0.4793, 0.2717, 0.8141], ["H", "2i", 0.4925, 0.3564, 0.5318], ["Cl", "2i", 0.1862, 0.9405, 0.2783]], "relaxed_in": "r²SCAN+rVV10", "starting_structure": "a measured one from the Crystallography Open Database"}, "ground_state": {"method": "r²SCAN+rVV10", "program": "dft", "energy_above_hull_meV_per_atom": 244, "band_gap_eV": 1.57, "magnetic_order": "none"}, "notes_on_the_results": {"notes": ["The gap with spin–orbit coupling is HSE06's, less the 0.02 eV that the coupling takes from the gap in r²SCAN on this structure.", "The remaining notes are on the crystal's structure and ground state.", "Its volume ends 6% smaller than in the measured structure from which it began. The calculation leaves out thermal and zero-point expansion."]}, "run_times": {"this_property": ["HSE06 single point with band energies (58 atoms, 18 k-points, bands at 6 k-points): 39 s on 32 vCPUs (AMD EPYC).", "r²SCAN single point, 2 runs (58 atoms): 21 s (3×3×3 k-mesh) and 27 s (64 k-points) on 16 vCPUs.", "r²SCAN single point with band energies, 2 runs (58 atoms, 3×3×3 k-mesh): 19 s (bands at 29 k-points) and 37 s (bands at 96 k-points) on 16 vCPUs (AMD EPYC).", "r²SCAN+SOC single point with band energies (58 atoms, 3×3×3 k-mesh, with a search for the band edges over many further k-points): 53 s on 16 vCPUs (AMD EPYC).", "Together these used 63 vCPU-minutes.", "Of these, the runs added for a study of the band edges with spin–orbit coupling (methods run: r²SCAN, r²SCAN+SOC) used 42 vCPU-minutes.", "A calculation may also rest on runs that weren't added for it."]}}